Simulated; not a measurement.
{"formula": "Ta3Nb4Rh", "space_group": "P4/mmm", "property": "relaxed structure and formation energy", "method": {"name": "r²SCAN", "program": "dft", "known_error": "On alloys and other crystals with few anions or none in our tests, it missed measured formation enthalpies by 0.05 eV per atom and volumes by 1.5% on average. Its competing phases and elements may have used any of our builds. Put on one zero, their energies agreed within 0.13 meV per atom in nine of ten, but about one magnetic run in fifty ended in another state."}, "notes": ["A learned potential took the relaxation's first steps, and DFT finished it. No distortion of lower symmetry was looked for, except any that an order of spins or orbitals brings, so the crystal may be unstable against one.", "The values with spin–orbit coupling rest on a further run, with no atom moved. All the others leave it out.", "The hull is built from a list of measured and predicted phases of these elements, in the same method. Most of those were relaxed by a learned potential and then loosely by DFT, which in a few left the potential's cell as it was.", "In our tests the cohesive energies of 22 transition metals missed by 0.4 eV per atom on average, and a compound carries its elements' errors in proportion.", "The states at the Fermi level are averaged over about 0.1 eV.", "A label such as Ta1 counts that element's sites, in the structure's order.", "The formation energy is relative to bcc Ta, bcc Nb and fcc Rh.", "Our list of phases has no other structure of this formula, so none was compared."], "values": {"formation_energy_eV_per_atom": -0.13, "energy_above_hull_meV_per_atom": 68, "cohesive_energy_eV_per_atom": 7.01, "band_gap_eV": 0.0, "states_at_fermi_level_per_eV_per_atom": 0.97, "unenhanced_sommerfeld_coefficient_mJ_per_K2_per_mol_of_atoms": 2.3, "density_g_per_cm3": 12.09, "volume_Å3_per_atom": 17.46, "magnetic_order": "none", "formation_energy_with_spin_orbit_eV_per_atom": -0.133, "band_gap_with_spin_orbit_eV": 0.0, "states_at_fermi_level_with_spin_orbit_per_eV_per_atom": 0.96, "dimensions_of_bonding": 3, "is_polar": false, "nearest_neighbours_Å": {"Nb–Rh": 2.79, "Ta–Nb": 2.83}, "neighbours": {"Ta1": "8 Nb at 2.87 Å and 6 Ta (4 at 3.27 and 2 at 3.32 Å)", "Ta2": "8 Nb (4 at 2.83 and 4 at 2.84 Å), 1 Rh at 3.21 Å and 5 Ta (4 at 3.27 and 1 at 3.32 Å)", "Nb1": "8 Ta (4 at 2.83 and 4 at 2.87 Å) and 6 Nb (5 at 3.27 and 1 at 3.38 Å)", "Nb2": "4 Rh at 2.79 Å, 4 Ta at 2.84 Å and 6 Nb (1 at 3.11 and 5 at 3.27 Å)", "Rh": "8 Nb at 2.79 Å, 2 Ta at 3.21 Å and 4 Rh at 3.27 Å"}, "lowest_mixture_of_other_formulas": [{"formula": "Ta4Nb4Rh", "space_group": "I4/mmm", "share_of_atoms": 0.759, "formation_energy_eV_per_atom": -0.186, "structure_is_from": "Alexandria"}, {"formula": "Nb8Rh", "space_group": "I4/mmm", "share_of_atoms": 0.141, "formation_energy_eV_per_atom": -0.157, "structure_is_from": "OQMD"}, {"formula": "Ta3Nb3Rh2", "space_group": "Pmm2", "share_of_atoms": 0.1, "formation_energy_eV_per_atom": -0.342, "structure_is_from": "OQMD"}], "energy_above_that_mixture_meV_per_atom": 68}, "structure": {"cell": {"a": 3.272, "c": 13.044}, "sites": [["Ta", "1a", 0, 0, 0], ["Ta", "2g", 0, 0, 0.2541], ["Nb", "2h", 0.5, 0.5, 0.1297], ["Nb", "2h", 0.5, 0.5, 0.3807], ["Rh", "1b", 0, 0, 0.5]], "relaxed_in": "r²SCAN", "before_relaxation": {"source": "a calculated one from the Alexandria database", "space_group": "P4/mmm", "cell": {"a": 3.291, "c": 13.112}, "sites": [["Ta", "1a", 0, 0, 0], ["Ta", "2g", 0, 0, 0.254], ["Nb", "2h", 0.5, 0.5, 0.129], ["Nb", "2h", 0.5, 0.5, 0.3801], ["Rh", "1b", 0, 0, 0.5]]}}, "notes_on_the_results": {"notes": ["No lower state came from starting with parallel or opposed spins."]}, "run_times": {"relaxation_and_ground_state": ["The learned potential PET-MAD, first guess at the structure, which DFT may not use (8 atoms): 13 s on 4 vCPUs (AMD EPYC).", "r²SCAN single point, 14 runs (8 atoms): from 7 s (256 k-points, light settings) to 47 s (256 k-points, spin-polarised, light settings) on 4 vCPUs, summing to 5.3 min.", "r²SCAN relaxation (8 atoms, 256 k-points, 5 steps): 21 s on 4 vCPUs (Intel Xeon).", "r²SCAN relaxation (8 atoms, 676 k-points, 4 steps): 7 s on 16 vCPUs (AMD EPYC).", "r²SCAN single point with band energies (8 atoms, 288 k-points, bands at 169 k-points): 30 s on 4 vCPUs (Intel Xeon).", "r²SCAN single point with density of states (8 atoms, 243 k-points, 1,944-point k-mesh for the density of states): 33 s on 4 vCPUs (Intel Xeon).", "r²SCAN+SOC single point with density of states (8 atoms, 243 k-points, 1,944-point k-mesh for the density of states): 19 s on 16 vCPUs (AMD EPYC).", "Together these used 35 vCPU-minutes."]}}